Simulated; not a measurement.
{"kind": "the pinning of a ferroelectric domain wall by a point defect", "material": "AlN", "phase": "wurtzite (P6₃mc), whose non-polar parent has flat hexagonal layers. That phase is assumed, and needn't be the stable one, nor switch in practice", "condition": "on its own relaxed lattice", "wall": "180° wall on (11-20), the armchair inversion boundary", "defect": "Er in place of Al, neutral", "site": "at (0.333, 0.667, 0) of the non-polar parent's cell", "method": "Plane-wave PAW DFT at 0 K, with no applied field and no zero-point energy, in our DFT code, whose builds are named with the runs below. The main method is r²SCAN+rVV10, on whose forces the structures were relaxed. The periodic cell has 240 sites and two walls, and is 23 Å long. Its vectors are held at the clean cell's, midway through a step. The defect repeats every 9.9 Å along the wall, one to 107 Å², and every energy is for that area. One wall was put at 6 places, 1.6 Å apart. At each, the defect began on its own site, wherever the switching had carried that, and its diffusion wasn't searched. Deep in a domain the defect lies 7.0 Å or more from either wall. Each time DFT relaxed it, the learned potential PET-MAD then relaxed 11 shaken copies, and DFT tried the lowest other forms that it found, and those from the wall's other places, if any. A wall's stated distance leaves out any slide or lean of under a fifth of a step. At its lowest place, the host's moves and any empty site count from a clean cell whose wall lies only about there, which can shift them by 0.1 Å or more. A climbing elastic band joins each place to the next. It began on the clean wall's path, and on another too where PET-MAD found a lower one from other orders of the moving rows. The wall was held flat, so that all the rows of atoms in one plane reverse together, and PET-MAD proposed the band's steps. A wall that moves row by row meets lower barriers. The values in r²SCAN, PBEsol, LDA and HSE06 are single points on the main method's structures, stretched to each one's own lattice, which tend to agree better than separate relaxations would. Our DFT code's energies are on a shifted 2×2×1 k-mesh, at a cutoff of 540 eV (510 in HSE06). Its search for lower electronic states was on for each of those points, which were closed shells, without spin. Er's 4f shell is held in the core, as in a 3+ ion.", "numerical_checks": "For 55 cases in AlN, GaN and ZnO, a cell of 1.5 or 2 times the area, with longer columns, changed 54 bindings by 0.012 eV on average (7% of their mean size, and 0.15 eV at most, though some under 0.04 eV rose by half or more), and one by 0.22 eV, or 46% (GaN's N vacancy with a charge of +3, which took another form in the wider cell). But the barrier through the defect, less the clean wall's, fell in 46 of the 47 that have one, on average by about 100% of its mean size, and in nine enough to change its sign. For three defects in PbTiO₃, at 2.25 times the area, those two changes were 27% and 87%. For six at HfO₂'s Pbca wall, at twice the area, they were 7% and 104%, and for a charged vacancy the second changed sign. At another of HfO₂'s (010) walls three bindings fell by 8 to 38%, most for a charged vacancy that had held the wall partway through a step. So barriers, and such bindings, hold only for the cell that is named. Other walls of fluorites, and the niobates, hadn't been compared so. In 16 cases VASP's bindings on the same structures differed by 4% on average. Three times as many shaken copies changed none of 15 defects in AlN, HfO₂ and PbTiO₃ by over 1 meV, but shakes can miss a lower form altogether. Only fluorites can have had such starts, and the method says if they did. ", "series": ["The 180° wall on (11-20), the armchair inversion boundary, in AlN, on its own relaxed lattice, with a defect at (0.333, 0.667, 0) of the non-polar parent's cell, in a supercell of 240 sites, changing the defect"], "lab_check": "No measured barrier or binding energy was found, nor any directly measured wall energy, so those are unchecked. The main method met five of six marks on walls' structure and gap, which were set beforehand. At GaN's (10-10) wall one domain's Ga layers lie 7.5 pm along c from the other's N layers, against a measured 8 ± 1 (7% less), and the wall expands by 4.7 pm, against 0 ± 4, which is the miss (1.7% of the planes' spacing; Labat et al., doi:10.1021/acsnano.5b03857). That plane is lower than (11-20), as is seen. The gap there is unchanged within 0.4%, where luminescence suggests a fall of 0.55% (arXiv:1607.04036). That met its mark only barely, so small changes of a gap shouldn't be trusted. In GaN with 31% Sc, the steps between facing columns are 2% larger for the metals, and 15% smaller for N, than those imaged in a film that its authors modelled at that share (arXiv:2312.08645).", "frame": "The wall lies in the xy plane, with the domain A above it and B below, and a step moves it upwards, so that B grows. From the non-polar parent, A's cations are shifted against its anions towards +x, and B's towards −x, and at a 90° wall both towards +z as well. A row is a line of atoms along x.", "meanings": "The binding energy is how far the lowest of the wall's places lies below the defect deep in the domain that it prefers. It's about zero or negative for a defect that repels the wall. The highest climb is the largest rise from any place to a later one as the wall passes, where steps beyond those calculated are taken to have the clean barrier.", "binding_energy_eV": {"r²SCAN+rVV10": 0.031, "r²SCAN": 0.032, "PBEsol": 0.024, "LDA": 0.025, "HSE06": 0.03}, "energy_deep_in_B_less_that_deep_in_A_eV": {"r²SCAN+rVV10": 0.0, "r²SCAN": 0.0, "PBEsol": 0.0, "LDA": 0.0, "HSE06": 0.0}, "clean_wall's_barrier_eV": {"r²SCAN+rVV10": 2.042, "r²SCAN": 2.048, "PBEsol": 1.873, "LDA": 1.946, "HSE06": 2.017}, "barrier_of_the_step_through_the_defect_upwards_and_downwards_eV": {"r²SCAN+rVV10": [1.851, 1.851], "r²SCAN": [1.865, 1.865], "PBEsol": [1.688, 1.688], "LDA": [1.75, 1.75], "HSE06": [1.835, 1.834]}, "highest_climb_to_pass_the_defect_upwards_and_downwards_eV": {"r²SCAN+rVV10": [2.159, 2.159], "r²SCAN": [2.169, 2.169], "PBEsol": [1.96, 1.96], "LDA": [2.033, 2.032], "HSE06": [2.127, 2.127]}, "agreement": "The methods agree on the sign of the defect's binding energy to the wall, and span 25% of the largest value. The methods agree on the sign of the barrier of the step through the defect, as the mean of its two directions, less the clean wall's, and span 7% of the largest value. The methods agree on the sign of the highest climb to pass the defect, in the harder direction, less the clean wall's barrier, and span 29% of the largest value.", "as_the_wall_passes": {"states": ["defect deep in A", "wall 3.9 Å below the defect", "top of band 1", "wall 2.3 Å below the defect", "top of band 2", "wall 0.8 Å below the defect", "top of band 3", "wall 0.8 Å above the defect", "top of band 4", "wall 2.3 Å above the defect", "top of band 5", "wall 3.9 Å above the defect", "defect deep in B"], "energies_eV": {"r²SCAN+rVV10": [0.0, -0.031, 2.067, 0.054, 2.128, 0.018, 1.87, 0.018, 2.128, 0.054, 2.067, -0.031, 0.0], "r²SCAN": [0.0, -0.032, 2.069, 0.052, 2.138, 0.028, 1.893, 0.028, 2.138, 0.052, 2.069, -0.031, 0.0], "PBEsol": [0.0, -0.024, 1.899, 0.045, 1.936, -0.012, 1.676, -0.012, 1.935, 0.045, 1.899, -0.024, 0.0], "LDA": [0.0, -0.025, 1.974, 0.047, 2.007, -0.012, 1.738, -0.012, 2.007, 0.047, 1.974, -0.025, 0.0], "HSE06": [0.0, -0.03, 2.037, 0.049, 2.097, 0.004, 1.838, 0.004, 2.097, 0.049, 2.038, -0.03, 0.0]}}, "in_r²SCAN+rVV10": {"clean_wall_energy_mJ_per_m2": 299, "single_domain": {"lattice_Å": {"a": 3.104, "c": 4.973}, "change_of_polarisation_as_the_wall_passes_by_Berry_phases_µC_per_cm2": 269.7}, "deep_in_A": {"Er in place of Al": {"distances_to_the_nearest_counter_ions_Å": [2.14, 2.14, 2.14, 2.19, 2.92], "Bader_charge": 1.89}, "furthest_move_of_a_host_atom": "N, by 0.28 Å"}, "deep_in_B": {"Er in place of Al": {"distances_to_the_nearest_counter_ions_Å": [2.14, 2.14, 2.14, 2.18, 2.93], "Bader_charge": 1.89}, "furthest_move_of_a_host_atom": "N, by 0.28 Å"}, "at_the_lowest_of_the_wall's_places": {"Er in place of Al": {"distances_to_the_nearest_counter_ions_Å": [2.14, 2.14, 2.15, 2.19, 2.92], "Bader_charge": 1.9}, "furthest_move_of_a_host_atom": "N, by 0.30 Å"}}, "from_the_last_filled_level_to_the_first_empty_one_on_the_k-mesh_deep_in_A_deep_in_B_and_at_the_lowest_place_eV": {"r²SCAN+rVV10": [5.43, 5.43, 5.42], "HSE06": [6.19, 6.19, 6.18], "with_the_walls_and_no_defect": {"r²SCAN+rVV10": 5.43, "HSE06": 6.19}}, "structure_in_r²SCAN+rVV10": {"about": "The atoms within 3.9 Å of the defect at the lowest of the wall's places, in Å from it.", "atoms": ["Er 0.000 0.000 0.000", "N -0.604 -1.012 1.791", "N -0.603 2.058 0.008", "N -0.614 -1.019 -1.792", "N 2.185 0.006 0.006", "N -2.922 0.006 0.005", "Al -2.461 -0.922 -1.618", "Al -2.461 -0.920 1.623", "Al -2.461 1.869 0.009", "Al 0.052 0.013 -3.156", "Al 0.070 -2.724 -1.612", "Al 0.067 -2.727 1.618", "Al 0.070 2.765 -1.568", "Al 0.068 2.763 1.581", "Al 2.623 -0.901 -1.573", "Al 2.622 -0.897 1.581", "Al 0.068 -0.009 3.190", "Al 2.623 1.820 0.009", "N -0.510 -3.550 0.005", "N -0.502 1.792 -3.077", "N -0.509 1.798 3.113", "N 1.977 0.005 -3.086", "N 1.968 -2.675 -1.554", "N 1.973 -2.678 1.569", "N 1.967 2.701 -1.540", "N 1.973 2.699 1.557", "N 1.974 0.002 3.118"]}, "run_times": ["r²SCAN+rVV10 relaxation of the unit cell in our DFT code, with starts or steps proposed by the learned potential PET-MAD, and its Berry phases (4 atoms): 26 s on 8 vCPUs (AMD EPYC).", "r²SCAN+rVV10 relaxations and elastic bands of a clean wall in our DFT code, with starts or steps proposed by the learned potential PET-MAD (60 atoms): 322 s on 8 vCPUs (AMD EPYC).", "r²SCAN+rVV10 single points in our DFT code, with a search for lower electronic states (60 atoms): 61 s on 8 vCPUs (AMD EPYC).", "r²SCAN+rVV10 relaxations and elastic bands of the clean wall in the defect's cell, in our DFT code, with starts or steps proposed by the learned potential PET-MAD (240 atoms): 3,493 s on 16 vCPUs (AMD EPYC).", "r²SCAN+rVV10 relaxations of the defect with the wall at one place, in our DFT code, with starts or steps proposed by the learned potential PET-MAD, 8 runs (240 atoms): 153 to 540 s each on 16 vCPUs (AMD EPYC, Intel Xeon).", "r²SCAN+rVV10 relaxations in our DFT code, where the defect's forms at the wall's places differed, from each other's: 11 s on 16 vCPUs (Intel Xeon).", "r²SCAN+rVV10 elastic bands of one step of the wall, in our DFT code, with starts or steps proposed by the learned potential PET-MAD, 5 runs (240 atoms): 698 to 4,433 s each on 16 vCPUs (AMD EPYC, Intel Xeon).", "r²SCAN+rVV10 single points in our DFT code, with a search for lower electronic states, 2 runs (240 atoms): 378 to 1,080 s each on 16 vCPUs (AMD EPYC).", "r²SCAN relaxation of the unit cell in our DFT code, with starts or steps proposed by the learned potential PET-MAD, and its Berry phases (4 atoms): 22 s on 8 vCPUs (AMD EPYC).", "r²SCAN single points in our DFT code, with a search for lower electronic states, 2 runs (240 atoms): 807 to 3,356 s each on 16 vCPUs (Intel Xeon).", "PBEsol relaxation of the unit cell in our DFT code, with starts or steps proposed by the learned potential PET-MAD, and its Berry phases (4 atoms): 20 s on 8 vCPUs (AMD EPYC).", "PBEsol single points in our DFT code, with a search for lower electronic states, 2 runs (240 atoms): 165 to 904 s each on 16 vCPUs (AMD EPYC, Intel Xeon).", "LDA relaxation of the unit cell in our DFT code, with starts or steps proposed by the learned potential PET-MAD, and its Berry phases (4 atoms): 17 s on 8 vCPUs (AMD EPYC).", "LDA single points in our DFT code, with a search for lower electronic states, 2 runs (240 atoms): 189 to 697 s each on 16 vCPUs (AMD EPYC).", "HSE06 relaxation of the unit cell in our DFT code, with starts or steps proposed by the learned potential PET-MAD (4 atoms): 19 s on 8 vCPUs (AMD EPYC).", "HSE06 single points in our DFT code, with a search for lower electronic states (240 atoms): 85 s on one H200.", "HSE06 single points in our DFT code, with a search for lower electronic states (240 atoms): 173 s on one H100."]}